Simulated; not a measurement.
{"formula": "RbC6O2Br4", "space_group": "P2_12_12_1", "property": "magnetic ground state among collinear orders", "method": {"name": "r²SCAN", "program": "dft", "known_error": "On insulators without a U in our tests, it told rightly whether a magnet has a net moment or is an antiferromagnet in 124 of 135, missed measured ordered moments by 0.4 μB on average, and gave an order to 9 of 22 that really have none. Its competing phases and elements may have used any of our builds. Put on one zero, their energies agreed within 0.13 meV per atom in nine of ten, but about one magnetic run in fifty ended in another state."}, "notes": ["The moments are spins alone, and a site's is that within a sphere whose radius is about 0.4 of its atom's shortest bond.", "A label such as C1 counts that element's sites, in the structure's order."], "caution": "Some of these results are doubtful; see the notes after them.", "structure": {"cell": {"a": 4.439, "b": 13.962, "c": 17.449}, "sites": [["Rb", "4a", 0.2394, 0.0916, 0.3631], ["C", "4a", 0.0938, 0.5467, 0.8321], ["C", "4a", 0.096, 0.5769, 0.9065], ["C", "4a", 0.0899, 0.5596, 0.4421], ["C", "4a", 0.0965, 0.5909, 0.3679], ["C", "4a", 0.2464, 0.4602, 0.8075], ["C", "4a", 0.2434, 0.4731, 0.4667], ["O", "4a", 0.2426, 0.4321, 0.7393], ["O", "4a", 0.2372, 0.4436, 0.5345], ["Br", "4a", 0.1022, 0.2038, 0.1634], ["Br", "4a", 0.1051, 0.1168, 0.7452], ["Br", "4a", 0.1176, 0.1269, 0.9806], ["Br", "4a", 0.1129, 0.1877, 0.5614]], "relaxed_in": "r²SCAN", "starting_structure": "a measured one from the Crystallography Open Database"}, "values": {"magnetic_order": "antiferromagnetic", "kind_of_order_is_decided_in_this_method": false, "net_moment_μB_per_formula_unit": 0.0, "site_moments_μB": {"C1": [0.03, -0.03], "C2": [0.03, -0.03], "C3": [0.02, -0.02], "C4": [0.02, -0.02], "C5": [0.03, -0.03], "C6": [0.03, -0.03], "O1": [0.12, -0.12], "O2": [0.12, -0.12]}, "list_of_orders": [{"order": "the ground state's order (spins opposed in all of the O1–O2 pairs at 3.58 Å, none of the O1–O1 pairs at 4.44 Å and none of the O2–O2 pairs at 5.97 Å)", "energy_meV_per_magnetic_atom": -0.5}, {"order": "spins opposed in all of the O1–O2 pairs at 3.58 Å, none of the O1–O1 pairs at 4.44 Å and half of the O2–O2 pairs at 5.97 Å", "energy_meV_per_magnetic_atom": -0.4}, {"order": "spins opposed in none of the O1–O2 pairs at 3.58 Å, all of the O1–O1 pairs at 4.44 Å and half of the O2–O2 pairs at 5.97 Å", "energy_meV_per_magnetic_atom": -0.3}, {"order": "parallel spins", "energy_meV_per_magnetic_atom": 0}]}, "ground_state": {"method": "r²SCAN", "program": "dft", "energy_above_hull_meV_per_atom": 343}, "notes_on_the_results": {"notes": ["By their coarse meshes of k-points, the list's energies can be several meV off.", "The magnetic order is undecided, since the lowest states are too close to rank with confidence. One of them has a net moment of 1.0 μB per formula unit, and the values are for another. Spins are opposed in all of the O1–O2 pairs at 3.58 Å and in none of the O1–O1 pairs at 4.44 Å. Each spin is spread over several atoms or lies between them. The spin density's absolute value adds up to 1.12 μB per formula unit, and the moments within atomic spheres, without their signs, to 0.42. The state that counts as parallel spins has a net moment of 1.00 μB per formula unit.", "This is the lowest state found from 27 collinear starts. The list's distances and energies, per O, are from rougher runs with fewer k-points, on the structure relaxed from parallel spins. With the full k-points, and relaxed only where that promised a gain, this state lies 0.4 meV per O below parallel spins. Relaxing this order promised next to no gain, so its structure is the one to which the parallel start relaxed. Most of the moment lies outside the spheres of the atoms that count as magnetic, so these energies aren't couplings between those atoms' spins. The gap depends on the order: in r²SCAN and on the same k-points, another state, with a net moment of 1.0 μB per formula unit, has a gap that is 0.10 eV narrower. The list leaves out the starts that lost their opposed spins, or that were compared only on other k-points, and some higher states.", "Where a spin is spread over several atoms, as here, the gap in r²SCAN was typically about half of HSE06's in our tests."]}}